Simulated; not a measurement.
{"formula": "CdIn2Te4", "space_group": "I-4", "property": "relaxed structure and ground state", "method": {"name": "r²SCAN", "program": "ABINIT 10.8.3", "in_general": "The crystal is relaxed with density functional theory in ABINIT, a plane-wave PAW code, using r²SCAN, a meta-GGA functional, with spin. DFT starts from a learned potential's guess (PET-MAD or PET-OMat) where that lies near the starting structure, and from the starting structure too where the guess goes far. A few collinear magnetic orders are tried wherever a moment survives, and the relaxation keeps the starting symmetry unless such an order lowers it. All this is at 0 K, for perfectly ordered crystals, without zero-point energy, spin–orbit coupling, a Hubbard U or long-range dispersion forces. ABINIT's PAW files are the JTH set, which was made with PBE.", "caveats": ["Spin–orbit coupling, which is left out, may narrow this gap. In our tests on 257 tellurides, pooled over methods from PBE and r²SCAN to hybrids and G₀W₀, it took 0.2 eV off the gap in the median, and up to 0.6."]}, "structure": {"cell": {"a": 6.359, "c": 12.573}, "sites": [["Cd", "2a", 0, 0, 0], ["In", "2b", 0, 0, 0.5], ["In", "2c", 0, 0.5, 0.25], ["Te", "8g", 0.2267, 0.2684, 0.6364]], "relaxed_in": "r²SCAN", "starting_structure": "a measured one from the Crystallography Open Database", "before_relaxation": {"space_group": "I-4", "cell": {"a": 6.205, "c": 12.401}, "sites": [["Cd", "2a", 0, 0, 0], ["In", "2b", 0, 0, 0.5], ["In", "2c", 0, 0.5, 0.25], ["Te", "8g", 0.24, 0.26, 0.63]]}}, "values": {"volume_Å3_per_atom": 36.31, "density_g_per_cm3": 5.57, "formation_energy_eV_per_atom": -0.513, "band_gap_eV": 1.32, "least_direct_gap_eV": 1.32, "magnetic_order": "none"}, "measured": ["Measured at an unlisted temperature: a = 6.205 Å and c = 12.401 Å (Hahn et al., Zeitschrift für anorganische und allgemeine Chemie 279, 241, 1955; COD 1537379). The relaxed volume is 6.5% larger. In the measured cell, the relaxed fractional coordinates put every atom within 0.13 Å of its measured place."], "notes_on_the_results": {"notes": ["Relaxed CdIn₂Te₄: space group I-4, 7 atoms in the primitive cell, 36.31 Å³ per atom, 5.57 g/cm³", "Neighbours: Cd has 4 Te at 2.85 Å [CdTe₄ tetrahedron]. In1 has 4 Te at 2.82 Å [InTe₄ tetrahedron, angles 105 to 112°]. In2 has 4 Te at 2.82 Å [InTe₄ tetrahedron, angles 105 to 119°]. Te has 2 In at 2.82 Å and 1 Cd at 2.85 Å.", "Formation energy: −0.513 eV per atom, from hcp Cd (space group P6_3/mmc), fcc In (space group Fm-3m) and trigonal Te (space group P3_121).", "Magnetism: no moments survive from a start with parallel spins.", "Band gap (r²SCAN): 1.32 eV, direct, at Γ. Spin–orbit coupling, which is left out, may narrow this gap. In our tests on 257 tellurides, pooled over methods from PBE and r²SCAN to hybrids and G₀W₀, it took 0.2 eV off the gap in the median, and up to 0.6."]}, "run_times": {"this_calculation": ["ABINIT, r²SCAN single point (7 atoms, 16 k-points, spin-polarised, light settings): 2.1 min on 16 vCPUs (AMD EPYC).", "The learned potential PET-OMat, finite-difference Hessian to precondition DFT's relaxation, 2 runs (7 atoms): 6 to 8 s each on 4 vCPUs (AMD EPYC).", "ABINIT, r²SCAN relaxation, 2 runs (7 atoms): 4.7 min (16 k-points, 3 steps) and 8.3 min (75 k-points, 4 steps) on 16 vCPUs (AMD EPYC).", "ABINIT, r²SCAN single point with band energies (7 atoms, 36 k-points, bands at 92 k-points): 4.7 min on 16 vCPUs (AMD EPYC).", "Together these used 5.3 vCPU-hours."]}}